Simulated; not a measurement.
{"formula": "Sc2TiZn", "space_group": "P4/mmm", "property": "plasma frequency and Fermi velocity", "method": {"name": "r²SCAN", "program": "The DFT code and BoltzTraP2 26.3.1", "known_error": "In our tests on 28 metals, its plasma frequencies missed the measured ones by 13% in the median and were mostly too high, most of all in the magnets Fe and FeSn, at 1.7 and 2.6 times the measured."}, "notes": ["BoltzTraP2 interpolated the bands from 324 irreducible k-points. The sums over the Fermi surface are at 300 K, without spin–orbit coupling. The plasma frequency is Drude's, unscreened. All electrons are taken to have one mean free path λ, which isn't calculated. Correlations that make electrons heavier are left out.", "These are the figures of the magnetic order that is given, and can change much with that order.", "The remaining notes are on the crystal's structure and ground state.", "r²SCAN can give a metal moments that are too large, or that the real one lacks, and can choose the wrong order."], "structure": {"cell": {"a": 3.191, "c": 7.827}, "sites": [["Sc", "2g", 0, 0, 0.2654], ["Ti", "1c", 0.5, 0.5, 0], ["Zn", "1d", 0.5, 0.5, 0.5]], "relaxed_in": "r²SCAN", "starting_structure": "a calculated one from the Alexandria database"}, "values": {"plasma_frequency_eV": 2.41, "rms_fermi_velocity_1e5_m_per_s": 2.72, "resistivity_times_mean_free_path_1e-16_ohm_m2": 25.1, "lowest_plasma_frequency_eV": 1.65, "highest_plasma_frequency_eV": 2.71, "resistivity_times_mean_free_path_along_best_axis_1e-16_ohm_m2": 20.8, "resistivity_times_mean_free_path_along_worst_axis_1e-16_ohm_m2": 42.3}, "ground_state": {"method": "r²SCAN", "program": "dft", "energy_above_hull_meV_per_atom": 68, "magnetic_order": "antiferromagnetic"}, "notes_on_the_results": {"notes": ["The plasma frequency is 2.71 eV in the ab plane and 1.65 along c, with a root mean square of 2.41. On their own k-mesh, these sums have 0.60 states per eV and atom at the Fermi level.", "The resistivity times λ is 20.8 × 10⁻¹⁶ Ω m² in the ab plane and 42.3 along c, with a harmonic mean of 25.1."]}, "run_times": {"this_property": ["r²SCAN single point with band energies, 5 runs (8 atoms, 576 k-points, spin-polarised): from 11 s (bands at 60 k-points) to 56 s (bands at 320 k-points) on 16 vCPUs, summing to 2.4 min.", "BoltzTraP2, band interpolation and Boltzmann transport, 3 runs (8 atoms, 14 bands): from 4 s (60 irreducible k-points) to 6 s (135 irreducible k-points) on 4 vCPUs (AMD EPYC), summing to 15 s.", "Together these used 40 vCPU-minutes."]}}